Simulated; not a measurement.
{"formula": "GeSi", "space_group": "F-43m", "property": "point defect", "of": {"defect": "interstitial N"}, "method": {"name": "r²SCAN supercell at one k-point, searched from several starting structures in PBEsol, corrected for its size, and set against HSE06's band edges, with the energies of the states that are stable or nearly so from a larger supercell of 128 atoms", "program": "VASP 6.6.1, with our DFT code for the band edges and the permittivity, and pydefect 0.10.1 for the correction", "known_error": "This sort of defect wasn't checked systematically, but donors' levels deeper than 0.1 eV were 0.4 eV from measured ones on average, and anion vacancies' 0.6 eV; formation energies were 0.5 eV off for Schottky and Frenkel pairs, nearly all in halides, and a like calculation of neutral oxygen vacancies was 0.8 eV off; those tests had no larger supercell."}, "notes": ["N₂ is taken as no richer than at 1000 K and 1 bar, and all else is at 0 K.", "Each charge's spin was chosen at a k-point that splits degenerate levels, and in PBEsol unless another came close there, so a higher one may be the true one. Only its likeliest places were calculated, so a lower one may have been missed. Only the nearest neighbours are listed, so longer bonds may be left out."], "caution": "Some of these results are doubtful; see the notes after them.", "values": {"host_band_gap_eV": 1.1, "stable_charges": [1, 0, -1], "transition_levels": [{"charges": "+1/0", "above_valence_band_eV": 0.36, "below_conduction_band_eV": 0.74}, {"charges": "0/-1", "above_valence_band_eV": 0.61, "below_conduction_band_eV": 0.48}], "formation_energy_with_fermi_level_at_valence_band_top_eV": {"+1": 3.35, "0": 3.71, "-1": 4.33}, "formation_energy_with_fermi_level_in_mid_gap_eV": 3.71, "growth_for_these_energies": {"favours_the_defect": "most", "chemical_potentials_from_elements_at_0_K_eV": {"N": -2.25}, "in_equilibrium_with": ["the phases into which the crystal would decompose, in its place", "elemental Si", "solid Si₃N₄ from the Materials Project"]}, "unpaired_electrons": {"+1": 0, "0": 1, "-1": 0}, "capture_of_a_carrier": {"charge_before": -1, "captures": "hole", "zero_phonon_line_eV": 0.62, "relaxation_energy_eV": 0.2, "mean_phonon_energy_meV": 33, "huang_rhys_factor": 6.1, "classical_barrier_to_nonradiative_capture_eV": 0.22, "emission_peak_if_radiative_eV": 0.42, "emission_width_at_300_K_eV": 0.25}}, "structure": {"cell": {"a": 5.545}, "sites": [["Ge", "4a", 0, 0, 0], ["Si", "4c", 0.25, 0.25, 0.25]], "relaxed_in": "r²SCAN", "starting_structure": "a calculated one from the Materials Project"}, "ground_state": {"method": "r²SCAN", "program": "our DFT code", "energy_above_hull_meV_per_atom": 13, "magnetic_order": "none"}, "notes_on_the_results": {"notes": ["Charges from +1 to −3 were calculated, in a supercell of 54 atoms whose images lie 11.8 Å apart. There, at one mean-value k-point, away from Γ, VASP relaxed 21 defect structures with PBEsol, and then, with r²SCAN, the best at each charge that the defect held. A relaxation stops, often at its first step in the second functional, once it is predicted to gain under 4 meV more in the first or 8 meV in the second, and that gain is counted. One that runs out of steps may have up to 50 meV left. The size correction (after Kumagai and Oba) uses a static permittivity of 13.0.", "Aligned by the mean electrostatic potential, HSE06's valence-band top lies 0.20 eV below r²SCAN's, and its conduction-band bottom 0.13 eV above r²SCAN's, whose gap is 0.78 eV with the supercell's settings. Unless it is said below, a deep level stays put while those edges move, so its depth changes by that edge's shift.", "With r²SCAN, VASP also relaxed the states that are stable or nearly so in a larger supercell, of 128 atoms whose images lie 15.7 Å apart, and corrected them likewise. That changed their energies by +0.11 eV at +1, +0.13 eV at 0 and +0.16 eV at −1. The results include those changes, while the structures, the relaxation that follows a capture and any other state's energy are the first cell's. Counting from the valence-band top, the first cell alone gave (+1/0) at 0.35 eV; (0/−1) at 0.58 eV. A still larger cell might move the formation energy by up to as much again, either way.", "At a charge of −1, it has 2 Si at 1.70 to 1.77 Å and 1 Ge at 1.91 Å, and one Ge atom has moved 0.8 Å away from it. At a charge of 0, with one unpaired electron and 39% of the atoms' spin on one Ge, it has 2 Si at 1.73 Å and 1 Ge at 1.90 Å, and one Ge atom has moved 0.8 Å away from it. At a charge of +1, it has 2 Si at 1.74 Å and 1 Ge at 1.88 Å, and one Ge atom has moved 0.7 Å away from it.", "These energies put the crystal 13 meV per atom above its competing phases of other formulas, which is within the functional's error, so it is taken as level with them, which narrows the chemical potentials' range or fixes them. From its element at 0 K, whatever else that would form, it costs 2.24 eV less.", "At a charge of −1 the defect can capture a hole from the valence-band top, which frees 0.62 eV. The atoms then move, by 2.5 amu^½ Å in mass-weighted distance, and give 0.20 eV to phonons, so the emission peaks at 0.42 eV. By the forces that set off that motion, the phonons' mean energy is 33 meV, and so the Huang–Rhys factor is 6.1. That makes the band 0.19 eV wide at half its height in the cold, and 0.25 eV at 300 K. The two states' parabolas cross 0.22 eV up, which is the classical barrier to capture without light. Any error in HSE06's gap passes into these energies. Stiff modes rule the phonons' mean energy, so the Huang–Rhys factor is a lower bound. In our tests in GaN, this method's emission peaks were 0.15 to 0.9 eV too low.", "With the Fermi level at the valence-band top, the formation energy is 6.71 eV at a charge of −2 and 7.86 eV at −3. By these runs those charges are never stable, and in a larger cell the defect may not keep them.", "Another form of this crystal is 5 meV per atom lower, so this one may be unstable to a distortion that this supercell can't hold.", "The functionals r²SCAN and HSE06 agree that this defect can turn positive (a donor level) or negative (an acceptor level), and that it is stable at a charge of +1, 0 and −1. A level counts here however deep it is, and needn't dope the crystal. Of the levels that can be compared, (+1/0) differs most: r²SCAN and HSE06 put it 33% and 44% of the way up their gaps, and differ by 11% of the gap. These results aren't independent: the hybrid starts from r²SCAN's structures and spins and tries no other charge, and r²SCAN takes HSE06's band edges. The defect wasn't calculated in DD-RSH-CAM.", "Across a series of dopants between the atoms in this crystal, r²SCAN and HSE06 agree on the trend of the levels that both give as values. Among 7 dopants, 25 pairs of those levels have the same charges and lie at least 5% of the gap apart in some functional, and both put 25 of these pairs in the same order. That leaves out any level that one of them doesn't settle, on which they may agree less. On whether a dopant can turn positive, negative, both or neither anywhere in the gap, they agree for 14 of the 14 whose stable charges both give. DD-RSH-CAM has too few of those levels to be compared.", "The remaining notes are on the crystal's structure and ground state.", "At its size, the gap in r²SCAN is typically 20 to 40% too narrow, by our tests, and can be under half the real one."]}, "run_times": {"this_property": ["Our DFT code, r²SCAN single point (2 atoms, 6×6×6 k-mesh): 2 s on 4 vCPUs (AMD EPYC 9R05).", "Our DFT code, HSE06 single point with band energies (2 atoms, 7×7×7 k-mesh, bands at 3 k-points): 6 s on 16 vCPUs (AMD EPYC).", "Our DFT code, r²SCAN single point with band energies (2 atoms, 432 k-points, bands at 4 k-points): 3 s on 4 vCPUs (Intel Xeon 6975P-C).", "Our DFT code, r²SCAN DFPT Γ-point phonons, permittivity and Born charges with their ground state (2 atoms, 7×7×7 k-mesh, 10×10×10 k-mesh for the density and further k-points of its own for the field's response): 12 s on 4 vCPUs (Intel Xeon 6975P-C).", "pydefect, finite-size charge corrections, 26 runs: 1 to 3 s each on 4 vCPUs (AMD EPYC), summing to 51 s.", "Its runs, timed or not, include those on the perfect crystal, and any on an element, but not those behind its hull of competing phases."]}}